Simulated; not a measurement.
{"reaction": "InMe2(tBu) → InMe2 + tBu", "what": "Loss of tBu from (tert-butyl)dimethylindium as a radical, in the gas", "ligands": {"Me": "methyl", "tBu": "tert-butyl"}, "about": "Each species is calculated as one uncharged molecule in vacuum, in its lowest form found, whatever its form in a real solid, liquid or vapour. Molecules are chosen to fill series, and some have never been made.", "series": ["Loss of tBu from MMe2(tBu) as a radical, in the gas", "Loss of X from InMe2X as a radical, in the gas", "Loss of tBu from In(tBu)Z2 as a radical, in the gas"], "method": {"program": "The DFT code, in Gaussian basis sets, with all electrons and scalar relativity (X2C).", "structures": "Shapes, conformers and spins were searched with the learned potential OrbMol-v2. The lowest few of each spin were then relaxed in PBE0-D3(BJ), which also gave the harmonic vibrations. That used x2c-TZVPPall on C and H, and the energies' basis on other atoms.", "energies": "Single points on those structures, each with a search for lower electronic states, in x2c-TZVPPall (quadruple zeta from K on) with added diffuse functions, and with no counterpoise correction. Open shells are unrestricted, and so is a singlet where that lowers it. Each species has the spin that is lowest in ωB97M-V, which is the main method. ωB97M(2) is a double hybrid.", "CCSD(T)": "On restricted Hartree–Fock orbitals, in x2c-TZVPPall, plus MP2's change on going to x2c-QZVPPall with added diffuse functions. Hf to Hg instead have cc-pwCVTZ-PP and cc-pwCVQZ-PP, with core potentials. The valence is correlated, with any shells just under it, and the rest is frozen. It isn't extrapolated to a complete basis.", "thermal_terms": "An ideal gas at 1 bar, of rigid rotors with PBE0-D3(BJ)'s unscaled harmonic vibrations. The entropy of modes under about 100 cm⁻¹ is damped by Grimme's formula. Only one conformer counts, so entropies and free energies of floppy molecules are rough. All the methods share these terms, and the spin–orbit shift.", "charges_and_bond_orders": "Intrinsic charges and spin populations come from the DFT code's own form of intrinsic atomic orbitals, and bond orders are Wiberg–Mayer indices in similar orbitals.", "spin_orbit_coupling": "Its shift is that of self-consistent two-component PBE0, in a triple-zeta basis with spin–orbit core potentials on heavy atoms. A light degenerate radical has its first-order lowering instead, and a free F, Cl or Br atom has its hydride's shift plus that lowering (an atom's from the DFT code's built-in PBE atom)."}, "check_against_measurements": "This reaction counts as unchecked, as the check had too few cases like it. On 36 measured main-group bond enthalpies (nearly all to H, halogens or alkyls, and none of them to Ga or In), ωB97M-V is off by a mean of 10 kJ/mol (3.1%), and passes the marks that were set beforehand.", "check_of_the_search": "Of 139 random reactions that were searched again, with 2.5 times the effort and other random starts, 0 of 263 species and 2 of 32 saddles came out over 4 kJ/mol lower. The largest fall in a barrier was 41 kJ/mol (13%). The reaction enthalpies moved by a mean of 0.1 kJ/mol (0.04%). That leaves out 1 whose repeat hadn't ended.", "products_less_reactants": {"enthalpy_at_298_K_kJ_per_mol": {"ωB97M-V": 216.1, "PBE0-D3(BJ)": 197.2, "r²SCAN-D4": 181.3, "ωB97M(2)": 222.1, "CCSD(T)": 222.9}, "agreement": "The 5 values agree on its sign. They span 42 kJ/mol, or 19% of ωB97M-V's.", "its_parts_kJ_per_mol": {"ωB97M-V electronic energy": 226.2, "spin–orbit shift": 0.0, "PBE0-D3(BJ) zero-point energy": -11.8, "heating to 298 K": 1.8}, "PBE0-D3(BJ)_entropy_at_298_K_J_per_mol_K": 174, "ωB97M-V_Gibbs_energy_at_1_bar_kJ_per_mol": {"298 K": 164, "500 K": 127, "700 K": 91}, "D3(BJ)_dispersion's_part_of_PBE0's_value_kJ_per_mol": 14.0}, "the_broken_bond_in_PBE0-D3(BJ)": {"ligand": "tBu", "distances_Å": {"In–C": 2.205}, "bond_order": 0.76, "relaxed_force_constant_N_per_m": 162, "ligand's_intrinsic_charge_e": -0.29, "ligand's_Bader_charge_e": -0.39, "electronic_energy_to_part_the_unrelaxed_fragments_kJ_per_mol": 245, "their_relaxation_afterwards_kJ_per_mol": {"the rest": -1, "the ligand": -37}}, "ceilings_on_the_rate": {"method": "A rough ceiling, as no path was searched: the equilibrium constant, times the rate at which the two products would rejoin if every collision of hard spheres 5 Å across did so, and at most kT/h. A barrier to rejoining, a change of spin or the need to line up makes the real rate lower, perhaps by powers of ten. It's the forward rate alone, in the high-pressure limit, so a small molecule at a reactor's pressure can be far slower, and a surface far faster. The rates aren't checked against measurements, and an error of 10 kJ/mol changes one 8-fold at 300 °C. The methods share their entropies, whose error can be tenfold too, and isn't in the spread.", "200 °C": {"log10_of_the_rate_per_s": {"ωB97M-V": -4.8, "PBE0-D3(BJ)": -2.7, "r²SCAN-D4": -1.0, "ωB97M(2)": -5.5, "CCSD(T)": -5.6}, "spread_across_methods_in_powers_of_ten": 4.6, "in_ωB97M-V": {"set_by": "the products' parting", "ΔH_kJ_per_mol": 214, "log10_of_the_prefactor_of_exp(−ΔH/RT)_per_s": 18.9}}, "300 °C": {"log10_of_the_rate_per_s": {"ωB97M-V": -0.7, "PBE0-D3(BJ)": 1.1, "r²SCAN-D4": 2.5, "ωB97M(2)": -1.2, "CCSD(T)": -1.3}, "spread_across_methods_in_powers_of_ten": 3.8, "in_ωB97M-V": {"set_by": "the products' parting", "ΔH_kJ_per_mol": 213, "log10_of_the_prefactor_of_exp(−ΔH/RT)_per_s": 18.8}}, "400 °C": {"log10_of_the_rate_per_s": {"ωB97M-V": 2.3, "PBE0-D3(BJ)": 3.7, "r²SCAN-D4": 5.0, "ωB97M(2)": 1.8, "CCSD(T)": 1.7}, "spread_across_methods_in_powers_of_ten": 3.2, "in_ωB97M-V": {"set_by": "the products' parting", "ΔH_kJ_per_mol": 212, "log10_of_the_prefactor_of_exp(−ΔH/RT)_per_s": 18.7}}}, "species": [{"species": "InMe2(tBu)", "name": "(tert-butyl)dimethylindium", "formula": "C6H15In", "spin": "singlet", "starts_relaxed": {"by the learned potential": 24, "by DFT, until clearly higher": 1}, "in_PBE0-D3(BJ)": {"bonds_to_the_centre": [{"ligand": "Me", "count": 2, "distances_Å": {"In–C": 2.166}, "bond_order": 0.85, "relaxed_force_constant_N_per_m": 182, "ligand's_intrinsic_charge_e": -0.33}, {"ligand": "tBu", "count": 1, "distances_Å": {"In–C": 2.205}, "bond_order": 0.76, "relaxed_force_constant_N_per_m": 162, "ligand's_intrinsic_charge_e": -0.29}], "angles_degrees": {"C–In–C": [118, 120, 122]}, "centre's_charge_e": {"intrinsic": 0.95, "Bader": 1.21}, "dipole_moment_D": 0.13, "highest_filled_level_eV": -6.16, "orbital_gap_eV": 5.23, "zero_point_energy_kJ_per_mol": 499.1, "entropy_at_298_K_J_per_mol_K": 479, "strongest_harmonic_infrared_bands_[cm⁻¹,km/mol]": [[502, 64], [724, 98], [2983, 238], [3060, 50], [3098, 80]], "atoms_Å": "In 0.000 0.000 0.000; C -1.523 1.389 -0.668; H -1.629 2.210 0.042; H -2.485 0.875 -0.723; H -1.292 1.795 -1.652; C 1.500 -0.780 -1.357; H 1.255 -1.813 -1.613; H 2.483 -0.780 -0.885; H 1.548 -0.201 -2.279; C 1.418 -0.522 2.668; C 0.019 -0.695 2.092; C -0.348 -2.174 2.104; C -0.982 0.085 2.930; H 1.456 -0.900 3.701; H 2.170 -1.071 2.096; H 1.726 0.527 2.704; H 0.351 -2.778 1.518; H -0.326 -2.564 3.133; H -1.355 -2.357 1.717; H -0.750 1.153 2.962; H -2.003 -0.017 2.553; H -0.981 -0.278 3.969"}}, {"species": "InMe2", "name": "dimethylindium", "formula": "C2H6In", "spin": "doublet", "⟨S²⟩_in_ωB97M-V": 0.754, "starts_relaxed": {"by the learned potential": 16, "by DFT, until clearly higher": 1}, "in_PBE0-D3(BJ)": {"bonds_to_the_centre": [{"ligand": "Me", "count": 2, "distances_Å": {"In–C": 2.196}, "bond_order": 0.87, "relaxed_force_constant_N_per_m": 154, "ligand's_intrinsic_charge_e": -0.31}], "angles_degrees": {"C–In–C": [118]}, "centre's_charge_e": {"intrinsic": 0.63, "Bader": 0.77}, "centre's_intrinsic_spin_population": 0.71, "dipole_moment_D": 0.25, "highest_filled_level_eV": -4.88, "orbital_gap_eV": 2.68, "zero_point_energy_kJ_per_mol": 181.3, "entropy_at_298_K_J_per_mol_K": 340, "strongest_harmonic_infrared_bands_[cm⁻¹,km/mol]": [[467, 48], [718, 47], [3043, 39], [3134, 24], [3164, 14]], "atoms_Å": "In 0.000 0.000 0.000; C 1.225 0.946 -1.559; H 1.843 1.720 -1.097; H 1.878 0.186 -1.992; H 0.613 1.384 -2.345; C 0.968 -0.555 1.892; H 0.259 -0.539 2.718; H 1.372 -1.564 1.794; H 1.788 0.138 2.093"}}, {"species": "tBu", "name": "tert-butyl radical", "formula": "C4H9", "smiles": "C[C](C)C", "spin": "doublet", "⟨S²⟩_in_ωB97M-V": 0.754}], "run_times": ["search over shapes, conformers and spins, with the learned potential OrbMol-v2, 3 runs (9 to 22 atoms): 9 to 90 s each on 4 vCPUs (AMD EPYC).", "PBE0-D3(BJ) relaxations and vibrations, in the DFT code (22 atoms): 148 s on 8 vCPUs (AMD EPYC).", "single points in four functionals, with PBE0's charges and bond orders, in the DFT code (22 atoms): 154 s on 8 vCPUs (AMD EPYC).", "PBE0-D3(BJ) relaxations and vibrations, in the DFT code, 2 runs (9 to 13 atoms): 42 to 76 s each on 4 vCPUs (AMD EPYC).", "single points in four functionals, with PBE0's charges and bond orders, in the DFT code, 2 runs (9 to 13 atoms): 39 to 70 s each on 4 vCPUs (AMD EPYC).", "PBE0 single points without and with spin–orbit coupling, in the DFT code (22 atoms): 17 s on 8 vCPUs (AMD EPYC).", "CCSD(T) in a triple-zeta basis, and MP2 in a quadruple-zeta one, in the DFT code (22 atoms): 227 s on 32 vCPUs (AMD EPYC).", "PBE0 single points without and with spin–orbit coupling, in the DFT code, 2 runs (9 to 13 atoms): 22 to 26 s each on 4 vCPUs (AMD EPYC).", "CCSD(T) in a triple-zeta basis, and MP2 in a quadruple-zeta one, in the DFT code, 2 runs (9 to 13 atoms): 49 to 83 s each on 8 vCPUs (AMD EPYC).", "PBE0-D3(BJ) single points of the two unrelaxed fragments, in the DFT code (9 atoms): 7 s on 8 vCPUs (AMD EPYC)."]}